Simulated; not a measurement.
{"formula": "MnAu3Al", "space_group": "Cmcm", "property": "magnetic moments under pressure", "method": {"name": "r²SCAN, from cells of slightly less and more volume with the shape and atoms relaxed, at 0 K", "program": "dft", "known_error": "In our tests of r²SCAN on three strongly magnetic metals, the net moment's fall with pressure was within 12% of the measured one in two of them, but three times too small in YFe₂, and in 29 crystals whose d ln m/d ln V was 1 or more, another meta-GGA found no magnetic order in half, and typically differed by a factor of two in the rest."}, "notes": ["The values leave out spin–orbit coupling.", "The remaining notes are on the crystal's structure and ground state.", "r²SCAN can give a metal moments that are too large, or that the real one lacks, and can choose the wrong order."], "values": {"log_moment_slope_with_log_volume": 0.36, "hydrostatic_bulk_modulus_GPa": 133}, "structure": {"cell": {"a": 4.76, "b": 14.509, "c": 4.754}, "sites": [["Mn", "4c", 0, 0.1496, 0.25], ["Au", "4c", 0, 0.5554, 0.25], ["Au", "4c", 0, 0.7493, 0.25], ["Au", "4c", 0, 0.9436, 0.25], ["Al", "4c", 0, 0.3548, 0.25]], "relaxed_in": "r²SCAN", "starting_structure": "a calculated one from the Alexandria database"}, "ground_state": {"method": "r²SCAN", "program": "dft", "energy_above_hull_meV_per_atom": 7, "magnetic_order": "antiferromagnetic"}, "notes_on_the_results": {"notes": ["With 2% less and more volume (steps of 0.02 in ln V), and the shape and atoms relaxed, in the same magnetic order, the pressure changes by +2.77 and −2.53 GPa, which is a bulk modulus of 133 GPa. Each 1% of volume changes a by 0.41%, b by 0.15% and c by 0.43%.", "The integral of the spin density's size, which is 0.94 μB per atom, changes by −0.73% when squeezed and by +0.71% when stretched, so d ln m/d ln V is 0.36.", "The remaining notes are on the crystal's structure and ground state.", "The crystal's relaxation began in space group P2_1/m with 10 atoms in the primitive cell, and ended within 0.03 Å of the higher symmetry of space group Cmcm.", "Against the structure on which the magnetic orders were first compared, the lowest one's relaxation shifts atoms by up to 0.15 Å."]}, "run_times": {"this_property": ["r²SCAN relaxation in a fixed cell, 9 runs (20 atoms, 288 k-points, spin-polarised): from 44 s (1 step) to 1.9 min (5 steps) on 16 vCPUs, summing to 11 min."]}}